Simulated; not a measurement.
{"formula": "CuSe", "space_group": "F-43m", "property": "optical response and colour of a metal", "method": {"name": "r²SCAN", "program": "dft", "known_error": "In our tests on 21 metals, its reflectance near 633 nm missed the measured one by 4 percentage points in the median, but by 19 to 28 in copper, TiN and AuAl₂, and in an earlier test by 38 in VN."}, "notes": ["The spectrum is that of independent particles, without local fields or spin–orbit coupling. The free electrons' damping isn't calculated, but taken as 0.1 eV. The transitions between bands are smeared by 0.1 eV, and their lifetimes, which would smooth peaks and dips, are left out.", "A reflectance is a flat surface's at normal incidence, and the colour is that of its mirror reflection in daylight. They and ε are means over polarisations. The film is free-standing and has that mean ε, and the sunlight is AM1.5G. The sphere is far smaller than the wavelength, and a value for a range is a mean over photon energy. The dip is the lowest clear local minimum from 390 to 750 nm, and its place is only rough.", "r²SCAN puts the filled d bands of Cu too high, so any transitions from them begin too low, in a true metal by some tenths of an eV.", "The lowest plasmon is taken as the first energy at which ε₁ rises through zero with an ε₂ under 2, or under 5 if that zero is sharp. The strongest peak of energy loss can lie far higher."], "structure": {"cell": {"a": 5.44}, "sites": [["Cu", "4a", 0, 0, 0], ["Se", "4c", 0.25, 0.25, 0.25]], "relaxed_in": "r²SCAN", "starting_structure": "a calculated one from the Alexandria database"}, "values": {"unscreened_plasma_energy_of_free_electrons_eV": 5.78, "lowest_plasmon_eV": 2.46, "interband_onset_eV": null, "width_of_clear_window_above_plasmon_eV": 0.04, "reflectance_percent": {"450 nm": 29, "550 nm": 81, "633 nm": 85, "650 nm": 86}, "permittivity_at_633_nm": {"ε1": -5.7, "ε2": 1.3}, "dip_in_reflectance": {"wavelength_nm": 500, "reflectance_percent": 9}, "interband_ε2": {"0.5 eV": 12, "0.75 eV": 23, "1 eV": 6.9, "1.25 eV": 3.3, "1.5 eV": 1.7, "2 eV": 0.84, "3 eV": 1.6, "5 eV": 1.6}, "plasmonic_quality_−ε1/ε2_at_633_nm": 4.3, "colour_CIELAB": {"L*": 88, "a*": 2, "b*": 53, "C*": 53}, "sunlight_absorbed_by_an_opaque_piece_percent": 26, "daylight_through_a_10_nm_film_percent": 87, "absorption_of_a_small_sphere_in_water_um2_per_um3": {"400 to 700 nm": 62, "700 to 1350 nm": 3.4}, "mean_interband_ε2_from_800_to_2500_nm": 10}, "ground_state": {"method": "r²SCAN", "program": "dft", "energy_above_hull_meV_per_atom": 15, "magnetic_order": "none"}, "notes_on_the_results": {"notes": ["With the transitions between bands, the lowest plasmon lies at 2.46 eV, where the mean ε₁ rises through zero and ε₂, with the free electrons' part, is 0.79.", "Up to 8 eV, the mean ε₂ of the transitions between bands has local peaks of 27 at 0.7 eV, 3.2 at 2.7 eV, 1.8 at 4.0 eV and 16 at 6.0 eV. It is already over 1 at 0.3 eV, the lowest energy that is looked at, so no onset is given. But it falls under 1 higher up. Counting only energies below 5 eV, it stays there longest from 1.80 eV, and that stretch ends at 2.50 eV. It stays under 1 from the plasmon up to 2.50 eV, which is a clear window of 0.04 eV, less than the transitions are smeared by.", "Between 0.5 and 5 eV, a small sphere of it in water absorbs with its most prominent peak at 2.17 eV, where its cross-section for each volume is 299 μm² per μm³ and ε is −3.5 + 0.78i. The sphere's plasmon needs ε₁ near −3.5 and a small ε₂.", "The remaining notes are on the crystal's structure and ground state.", "The crystal lies 15 meV per atom above another structure of this formula, one from our own calculations in space group P-3m1."]}, "run_times": {"this_property": ["r²SCAN single point with independent-particle optics (2 atoms, 11×11×11 k-mesh, 31 bands, k·p interpolation between the k-points): 31 s on 4 vCPUs (Intel Xeon)."]}}